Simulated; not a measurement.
{"formula": "AmZrO3", "space_group": "Pnma", "property": "magnetic ordering temperature, exchange couplings and magnons", "method": {"name": "r²SCAN fit to collinear orders' energies, with a classical Monte Carlo", "program": "The DFT code and UppASD 6.0.2", "known_error": "Our tests had too few crystals with such spins to give its error."}, "notes": ["The couplings are from the energies of collinear orders, with the relaxed crystal held. 20 runs were made, in cells of up to 40 atoms. The k-meshes have 32 to 72 points.", "The Curie–Weiss temperature is much rougher than an ordering temperature, and can have the wrong sign where couplings compete.", "With the same couplings, quantum spins S would have mean-field and Curie–Weiss temperatures (S + 1)/S times as large as these classical ones.", "The remaining notes are on the crystal's structure and ground state.", "Nearly all the compounds of Am from which the hull is built are copies of like elements' compounds, so a missing competing phase is likelier than usual.", "A partly filled 5f shell has several states in r²SCAN, and a calculation can end in one that is up to 0.1 eV per atom above the lowest, with another gap and another ranking of the magnetic orders. In our tests against measurement, r²SCAN bound trivalent americium too weakly, by about 0.8 eV for each Am atom, and tetravalent by 0.4. So it can make americium divalent where it really isn't.", "The ground state's moments on americium are the spins alone, without the orbital moments that spin–orbit coupling brings. In trivalent americium, the usual kind, the orbital moment cancels the spin, so americium may really have no moment.", "r²SCAN puts the filled 5f levels of americium too high and the empty ones too low, so the real gap may be much wider than r²SCAN's, as it was by 1.5 to 2 eV in our tests of three dioxides.", "The ground state's two gaps alone don't show whether spin–orbit coupling has inverted the bands.", "With spin–orbit coupling a gap in r²SCAN is usually too narrow, unless the bands are inverted, so it needn't be nearer the real one than the gap without.", "r²SCAN can choose the wrong magnetic order, or give one to a crystal that really has none."], "values": {"neel_temperature_K": null}, "structure": {"cell": {"a": 5.858, "b": 8.18, "c": 5.76}, "sites": [["Am", "4c", 0.0454, 0.25, 0.4855], ["Zr", "4a", 0, 0, 0], ["O", "4c", 0.4768, 0.25, 0.592], ["O", "8d", 0.2131, 0.5497, 0.712]], "relaxed_in": "r²SCAN", "starting_structure": "a guess, made by putting other elements into another crystal's structure, with its cell estimated from like compounds, by learned potentials and a fit to DFT's volumes"}, "ground_state": {"method": "r²SCAN", "program": "dft", "energy_above_hull_meV_per_atom": 0, "magnetic_order": "antiferromagnetic"}, "notes_on_the_results": {"notes": ["Because of the f moments of Am, none of the figures below is given as a value.", "They are fitted to E = −Σ J e·e over pairs of unit vectors, so a positive J favours parallel spins. There are 9 couplings, out to 6.9 Å, which take in those of longer bonds. Of the couplings, 1 is too small to tell from none, and taken as none. The fit misses the energies by 0.17 meV per spin, where those energies span 24 meV per spin. The spins are Am 7.0 μB, by the orders' net moments. Spin–orbit coupling is left out, and the functional describes the f moments of Am badly, so what follows may be far from the truth.", "The chief couplings in meV, each with the first atom's number of such neighbours and how their spins lie: Am–Am −2.81 (2 at 3.99 Å, opposed), −2.12 (2 at 4.13 Å, opposed), −2.54 (2 at 4.23 Å, opposed), +0.76 (2 at 5.76 Å, parallel), +0.84 (2 at 5.86 Å, parallel), +0.31 (4 at 6.08 Å, parallel), −3.40 (2 at 6.72 Å, opposed), −1.05 (2 at 6.95 Å, opposed).", "All of one atom's couplings add up to: Am +28.3 meV. In such a sum each counts as positive where it favours this order. In the model, parallel spins lie 24 meV per spin above this order, with the structure held.", "In the model this order is stable against every small turn, so no spiral, canting or other order lies lower.", "In a classical Monte Carlo (UppASD) it orders at 90 K, against 109 K in mean field. The Curie–Weiss temperature is −75 K for these classical spins.", "Magnons, by UppASD's linear spin-wave theory without anisotropy: their band is 9.0 meV wide, and long waves travel at 3.7 km/s."]}, "run_times": {"this_property": ["r²SCAN single point, 3 runs (20 atoms, 72 k-points, spin-polarised): 97 s to 2.5 min each on 4 vCPUs (Intel Xeon), summing to 6.6 min.", "r²SCAN single point, 17 runs (spin-polarised): from 30 s (40 atoms, 36 k-points) to 2.5 min (40 atoms, 32 k-points) on 16 vCPUs (Intel Xeon), summing to 20 min.", "UppASD, classical Heisenberg Monte Carlo temperature scan with the model's ground state and spin waves (4 spins and 36 couplings per cell, supercells of some thousands of spins): 15 s on 16 vCPUs (Intel Xeon).", "Together these used 5.9 vCPU-hours."]}}